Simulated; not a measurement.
{"material": "PtGa₂ on 6H-SiC(0001)", "family": "contacts to silicon carbide", "design": {"semiconductor": "6H-SiC", "face": "(0001)", "contact": "PtGa2"}, "name": "PtGa₂ on 6H-SiC(0001)", "semiconductor": "6H-SiC", "semiconductor_face": "(0001)", "contact": "PtGa2", "contact_structure": "fluorite type", "contact_space_group": "Fm-3m", "spin": "none, so any magnetic order is left out", "terminating_element": null, "segregated_element": null, "method": "Periodic cells of alternating semiconductor and contact, each with two interfaces and its own orientation of the contact, which takes the strain. The learned potential PET-MAD chose each cell's endings and arrangement. Our DFT code then relaxed all but the semiconductor's middle in r²SCAN (PAW, 480 eV). A barrier joins r²SCAN's Fermi level to the bulk's HSE06 band edges through the electrostatic potential in that middle, with spin–orbit coupling in the valence edge. It is the named face's, and the interface energy is the mean of that face's and the opposite one's. The interface energy is against the bulk semiconductor and the strained contact, whose strain energy is the learned potential's, at the chemical potentials given, which are in the middle of any range that is left free, and against the pure element for any added atoms. That with no reservoir has each cell at the potentials that favour it least, of those that the two crystals allow. A relaxation has settled once its forces are under 0.12 eV/Å and the next step promises under 0.03 eV, or once they are under 0.35 eV/Å and two steps have gained under 0.03 eV.", "check_against_measurements": {"summary": "This method failed its comparison with measurements on such contacts. Against 8 published barriers of cleanly laid or reacted contacts on bare 6H-SiC, it was 0.39 eV off (root mean square), and 0.18 eV too high on average. Seven more, on oxygen-covered 3C-SiC, were 0.71 eV too low. Over all 15, the difference between two contacts was 0.51 eV off, which is worse than the 0.41 eV of predicting none, and had the right sign in only 12 of 23 pairs that differ by 0.2 eV or more. Most compounds, and interface energies, are unchecked. The calculated gaps are 0.11 to 0.14 eV under the measured ones in Hara's thesis (Kyoto University). So these values are this method's, and aren't known to be a real contact's.", "properties": {}}, "notes": ["with one cell, the barrier is that of the arrangement found, and another search could give a different one", "on this polar face the barrier is rough, as the potential's slope in the semiconductor's middle is followed in a straight line to the face", "every interface is clean and at 0 K; the search lets the outer 3 to 4 Å of each crystal mix, which for a reactive metal can take up most or all of the contact, as that may be only 11 Å thick", "the search is short and can miss the lowest arrangement, and the barriers have no image lowering or band bending", "the k-mesh is shifted to leave out the zone's centre, so states at a band's very edge aren't sampled; a negative barrier means that the Fermi level lies in the band, and its size is rough", "VASP supplied the band edges' small steps from the k-mesh to the true extrema, and the spin–orbit shift", "the search could add or remove outer atoms, so the element that meets the contact needn't be the one that usually ends this face"], "electron_barrier_eV": 1.35, "hole_barrier_eV": 1.56, "hse06_band_gap_eV": 2.91, "interface_energy_J_per_m2": 1.68, "interface_energy_with_no_reservoir_J_per_m2": 2.6, "values_are": "means over the cells", "cells_without_a_result": 0, "barrier_standard_error_eV": 0.27, "barrier_standard_error_is": "from the 0.27 eV by which such a contact's cells usually scatter", "chemical_potentials_against_the_elements_eV": {"Si": -0.36, "C": -0.36, "Pt": -0.95, "Ga": -0.47}, "cells": [{"contact_face": "(111)", "contact_strains_percent": [-3.0, -3.0], "area_angstrom2": 57.4, "formula": "C55Ga32Pt20Si63", "electron_barrier_eV": 1.35, "hole_barrier_eV": 1.56, "interface_energy_J_per_m2": 1.68, "rough_electron_barrier_at_the_opposite_face_eV": 1.18, "k_mesh": [4, 4, 1], "largest_force_eV_per_angstrom": 0.15, "relaxation_settled": true, "thickest_mixed_layer_angstrom": 0.0, "contact_atoms": 52, "contact_atoms_over_3.6_angstrom_from_the_semiconductors": 36, "structure_from_the_learned_potential": {"lattice_angstrom": [[-1.538, 7.993, 0.0], [-6.153, -5.329, 0.0], [-1.702, -4.869, 38.009]], "species": ["Ga", "Ga", "Ga", "Ga", "Ga", "Ga", "Ga", "Ga", "Pt", "Pt", "Pt", "Pt", "Si", "Si", "Si", "Si", "Si", "Si", "Si", "C", "C", "C", "C", "C", "C", "C", "Si", "Si", "Si", "Si", "Si", "Si", "Si", "C", "C", "C", "C", "C", "C", "C", "Si", "Si", "Si", "Si", "Si", "Si", "Si", "C", "C", "C", "C", "C", "C", "C", "Si", "Si", "Si", "Si", "Si", "Si", "Si", "C", "C", "C", "C", "C", "C", "C", "Si", "Si", "Si", "Si", "Si", "Si", "Si", "C", "C", "C", "C", "C", "C", "C", "Si", "Si", "Si", "Si", "Si", "Si", "Si", "C", "C", "C", "C", "C", "C", "C", "Si", "Si", "Si", "Si", "Si", "Si", "Si", "C", "C", "C", "C", "C", "C", "C", "Si", "Si", "Si", "Si", "Si", "Si", "Si", "C", "C", "C", "C", "C", "C", "Si", "Si", "Si", "Si", "Si", "Si", "Si", "Pt", "Pt", "Pt", "Pt", "Ga", "Ga", "Ga", "Ga", "Ga", "Ga", "Ga", "Ga", "Pt", "Pt", "Pt", "Pt", "Ga", "Ga", "Ga", "Ga", "Ga", "Ga", "Ga", "Ga", "Pt", "Pt", "Pt", "Pt", "Ga", "Ga", "Ga", "Ga", "Ga", "Ga", "Ga", "Ga", "Pt", "Pt", "Pt", "Pt"], "cartesian_positions_angstrom": [[-3.156, 5.304, -13.987], [-6.181, 2.807, -13.9], [-5.636, -1.376, -13.916], [-2.361, 1.17, -13.794], [-2.149, 7.301, -12.422], [-1.917, 3.455, -12.428], [-3.827, -2.798, -12.4], [-4.925, 0.846, -12.283], [-3.125, 5.316, -11.211], [-6.332, 3.11, -11.195], [-5.804, -1.647, -11.198], [-1.712, 1.233, -11.141], [-4.455, 3.924, -9.828], [-2.055, -0.791, -9.832], [-1.256, 4.869, -9.807], [-6.095, -3.519, -9.758], [-3.41, 1.779, -9.646], [-4.432, -0.593, -9.637], [-6.004, 1.456, -9.61], [-4.62, 4.398, -7.948], [-1.571, -0.868, -7.949], [-1.514, 4.459, -7.939], [-6.144, -3.548, -7.901], [-3.085, 1.764, -7.795], [-4.621, -0.878, -7.793], [-6.138, 1.774, -7.777], [-3.083, 5.329, -7.328], [-1.54, 2.684, -7.278], [-0.019, -0.01, -7.277], [-4.592, -2.675, -7.27], [-3.073, -0.0, -7.181], [-6.159, -0.008, -7.175], [-4.615, 2.668, -7.176], [-4.608, -2.675, -5.364], [-6.16, -0.004, -5.308], [-3.074, -0.003, -5.311], [-4.614, 2.669, -5.308], [-0.014, 0.001, -5.368], [-1.533, 2.673, -5.369], [-3.08, 5.329, -5.398], [-6.154, -3.552, -4.729], [-1.548, 4.442, -4.72], [-4.616, -0.897, -4.708], [-6.162, 1.781, -4.71], [-1.538, -0.895, -4.72], [-3.069, 1.78, -4.71], [-4.609, 4.445, -4.718], [-6.153, -3.553, -2.831], [-1.538, 4.441, -2.831], [-4.615, -0.888, -2.831], [-6.153, 1.776, -2.831], [-1.538, -0.888, -2.831], [-3.077, 1.776, -2.831], [-4.615, 4.441, -2.831], [-1.538, 0.888, -2.204], [-3.077, 3.553, -2.204], [-6.153, -1.776, -2.204], [-1.538, 6.217, -2.204], [-3.077, -1.776, -2.204], [-4.615, 0.888, -2.204], [-6.153, 3.553, -2.204], [-1.538, 0.888, -0.317], [-3.077, 3.553, -0.317], [-6.153, -1.776, -0.317], [-1.538, 6.217, -0.317], [-3.077, -1.776, -0.317], [-4.615, 0.888, -0.317], [-6.153, 3.553, -0.317], [-4.615, -2.664, 0.314], [-6.153, 0.0, 0.314], [-3.077, 0.0, 0.314], [-4.615, 2.664, 0.314], [0.0, 0.0, 0.314], [-1.538, 2.664, 0.314], [-3.077, 5.329, 0.314], [-4.615, -2.664, 2.206], [-6.153, 0.0, 2.206], [-3.077, 0.0, 2.206], [-4.615, 2.664, 2.206], [0.0, 0.0, 2.206], [-1.538, 2.664, 2.206], [-3.077, 5.329, 2.206], [-1.538, 0.888, 2.831], [-3.077, 3.553, 2.831], [-6.153, -1.776, 2.831], [-1.538, 6.217, 2.831], [-3.077, -1.776, 2.831], [-4.615, 0.888, 2.831], [-6.153, 3.553, 2.831], [-1.53, 0.883, 4.707], [-3.078, 3.563, 4.712], [-6.16, -1.781, 4.722], [-1.529, 6.224, 4.726], [-3.077, -1.778, 4.728], [-4.62, 0.888, 4.719], [-6.155, 3.554, 4.73], [-6.157, -3.558, 5.36], [-1.54, 4.449, 5.349], [-4.624, -0.894, 5.344], [-6.148, 1.786, 5.373], [-1.531, -0.888, 5.349], [-3.07, 1.781, 5.3], [-4.619, 4.436, 5.361], [-3.044, 1.778, 7.145], [-4.634, -0.902, 7.228], [-1.548, 4.465, 7.241], [-1.533, -0.886, 7.242], [-6.164, -3.561, 7.263], [-4.628, 4.427, 7.268], [-6.142, 1.798, 7.295], [-3.091, 0.015, 7.783], [-1.548, 2.686, 7.844], [-3.108, 5.335, 7.871], [-4.54, 2.635, 7.891], [-6.154, 0.018, 7.876], [-4.635, -2.68, 7.899], [-1.548, 7.996, 7.939], [-3.191, 0.129, 9.64], [-1.678, 2.737, 9.748], [-3.174, 5.387, 9.752], [-6.182, 0.047, 9.772], [-4.73, -2.656, 9.795], [-0.11, 0.025, 9.877], [-3.429, 1.993, 10.019], [-4.618, -0.849, 10.371], [-1.612, 4.529, 10.381], [-1.746, -0.815, 10.395], [-6.317, -3.506, 10.496], [-4.706, 4.812, 10.726], [-6.481, 1.644, 10.775], [-4.651, 2.723, 11.922], [-3.209, -1.288, 12.356], [-1.232, 5.531, 12.559], [-0.526, 1.975, 12.85], [-2.504, 3.446, 13.064], [-4.877, 0.432, 13.176], [-1.01, -0.452, 13.26], [-4.237, -3.385, 13.337], [-4.339, 2.658, 14.794], [-3.296, -1.264, 14.937], [-1.014, 5.326, 15.037], [-0.212, 1.319, 15.27], [-4.061, -3.468, 15.945], [-1.01, -0.906, 15.948], [-4.871, 0.467, 15.886], [-1.932, 3.054, 15.653], [-2.594, 0.869, 16.896], [-5.73, -1.733, 16.844], [-3.277, 4.838, 16.882], [-6.361, 2.255, 16.928], [-4.107, -3.483, 18.512], [-0.99, -0.912, 18.526], [-4.89, 0.441, 18.518], [-1.843, 3.05, 18.374], [-6.384, 2.284, 19.499], [-3.299, 4.843, 19.451], [-5.751, -1.776, 19.442], [-2.549, 0.847, 19.476], [-3.385, -1.389, 20.417], [-0.273, 1.339, 20.528], [-4.054, 2.639, 20.474], [-1.028, 5.395, 20.471], [-6.369, 2.323, 22.098], [-3.335, 4.884, 22.061], [-5.749, -1.778, 22.052], [-2.537, 0.795, 22.088], [-1.032, 5.45, 23.034], [-4.014, 2.631, 23.043], [-0.271, 1.339, 23.176], [-3.449, -1.43, 23.012]]}, "structure_relaxed_in_r2scan": {"lattice_angstrom": [[-1.538, 7.993, 0.0], [-6.153, -5.329, 0.0], [-1.729, -4.798, 37.946]], "species": ["Ga", "Ga", "Ga", "Ga", "Ga", "Ga", "Ga", "Ga", "Pt", "Pt", "Pt", "Pt", "Si", "Si", "Si", "Si", "Si", "Si", "Si", "C", "C", "C", "C", "C", "C", "C", "Si", "Si", "Si", "Si", "Si", "Si", "Si", "C", "C", "C", "C", "C", "C", "C", "Si", "Si", "Si", "Si", "Si", "Si", "Si", "C", "C", "C", "C", "C", "C", "C", "Si", "Si", "Si", "Si", "Si", "Si", "Si", "C", "C", "C", "C", "C", "C", "C", "Si", "Si", "Si", "Si", "Si", "Si", "Si", "C", "C", "C", "C", "C", "C", "C", "Si", "Si", "Si", "Si", "Si", "Si", "Si", "C", "C", "C", "C", "C", "C", "C", "Si", "Si", "Si", "Si", "Si", "Si", "Si", "C", "C", "C", "C", "C", "C", "C", "Si", "Si", "Si", "Si", "Si", "Si", "Si", "C", "C", "C", "C", "C", "C", "Si", "Si", "Si", "Si", "Si", "Si", "Si", "Pt", "Pt", "Pt", "Pt", "Ga", "Ga", "Ga", "Ga", "Ga", "Ga", "Ga", "Ga", "Pt", "Pt", "Pt", "Pt", "Ga", "Ga", "Ga", "Ga", "Ga", "Ga", "Ga", "Ga", "Pt", "Pt", "Pt", "Pt", "Ga", "Ga", "Ga", "Ga", "Ga", "Ga", "Ga", "Ga", "Pt", "Pt", "Pt", "Pt"], "cartesian_positions_angstrom": [[-3.117, 5.361, -13.928], [-6.099, 2.783, -13.844], [-5.577, -1.292, -13.821], [-2.297, 1.225, -13.856], [-2.103, 7.381, -12.396], [-1.837, 3.508, -12.445], [-3.793, -2.773, -12.424], [-4.614, 0.984, -12.256], [-3.093, 5.36, -11.231], [-6.211, 3.16, -11.205], [-5.786, -1.714, -11.182], [-1.897, 1.23, -11.219], [-4.389, 3.942, -9.812], [-2.096, -0.782, -9.827], [-1.217, 4.868, -9.83], [-6.174, -3.597, -9.842], [-3.448, 1.754, -9.587], [-4.468, -0.611, -9.617], [-6.009, 1.481, -9.61], [-4.613, 4.398, -7.943], [-1.584, -0.87, -7.948], [-1.512, 4.465, -7.946], [-6.162, -3.56, -7.954], [-3.096, 1.754, -7.761], [-4.631, -0.876, -7.774], [-6.142, 1.776, -7.771], [-3.081, 5.331, -7.326], [-1.54, 2.68, -7.294], [-0.027, -0.007, -7.289], [-4.61, -2.682, -7.295], [-3.079, -0.01, -7.162], [-6.167, -0.006, -7.166], [-4.622, 2.67, -7.161], [-4.616, -2.68, -5.376], [-6.163, -0.002, -5.302], [-3.076, -0.008, -5.299], [-4.617, 2.67, -5.298], [-0.018, 0.001, -5.373], [-1.532, 2.673, -5.375], [-3.08, 5.329, -5.392], [-6.157, -3.554, -4.734], [-1.55, 4.439, -4.722], [-4.62, -0.902, -4.712], [-6.167, 1.782, -4.711], [-1.537, -0.896, -4.719], [-3.069, 1.78, -4.712], [-4.615, 4.448, -4.721], [-6.153, -3.553, -2.831], [-1.538, 4.441, -2.831], [-4.615, -0.888, -2.831], [-6.153, 1.776, -2.831], [-1.538, -0.888, -2.831], [-3.077, 1.776, -2.831], [-4.615, 4.441, -2.831], [-1.538, 0.888, -2.204], [-3.077, 3.553, -2.204], [-6.153, -1.776, -2.204], [-1.538, 6.217, -2.204], [-3.077, -1.776, -2.204], [-4.615, 0.888, -2.204], [-6.153, 3.553, -2.204], [-1.538, 0.888, -0.317], [-3.077, 3.553, -0.317], [-6.153, -1.776, -0.317], [-1.538, 6.217, -0.317], [-3.077, -1.776, -0.317], [-4.615, 0.888, -0.317], [-6.153, 3.553, -0.317], [-4.615, -2.664, 0.314], [-6.153, 0.0, 0.314], [-3.077, 0.0, 0.314], [-4.615, 2.664, 0.314], [0.0, 0.0, 0.314], [-1.538, 2.664, 0.314], [-3.077, 5.329, 0.314], [-4.615, -2.664, 2.206], [-6.153, 0.0, 2.206], [-3.077, 0.0, 2.206], [-4.615, 2.664, 2.206], [0.0, 0.0, 2.206], [-1.538, 2.664, 2.206], [-3.077, 5.329, 2.206], [-1.538, 0.888, 2.831], [-3.077, 3.553, 2.831], [-6.153, -1.776, 2.831], [-1.538, 6.217, 2.831], [-3.077, -1.776, 2.831], [-4.615, 0.888, 2.831], [-6.153, 3.553, 2.831], [-1.531, 0.875, 4.702], [-3.079, 3.556, 4.711], [-6.162, -1.788, 4.722], [-1.532, 6.216, 4.725], [-3.078, -1.784, 4.726], [-4.622, 0.881, 4.718], [-6.156, 3.547, 4.728], [-6.16, -3.568, 5.357], [-1.542, 4.442, 5.351], [-4.626, -0.901, 5.344], [-6.151, 1.777, 5.372], [-1.534, -0.896, 5.348], [-3.068, 1.771, 5.298], [-4.62, 4.429, 5.36], [-3.042, 1.761, 7.134], [-4.634, -0.914, 7.227], [-1.551, 4.452, 7.245], [-1.538, -0.901, 7.241], [-6.167, -3.576, 7.258], [-4.628, 4.414, 7.261], [-6.148, 1.779, 7.291], [-3.092, 0.006, 7.783], [-1.551, 2.67, 7.842], [-3.116, 5.321, 7.876], [-4.538, 2.616, 7.883], [-6.157, 0.002, 7.884], [-4.636, -2.698, 7.89], [-1.552, 7.976, 7.937], [-3.206, 0.126, 9.639], [-1.695, 2.724, 9.747], [-3.192, 5.373, 9.764], [-6.188, 0.024, 9.794], [-4.737, -2.68, 9.777], [-0.11, 0.003, 9.878], [-3.45, 1.983, 10.021], [-4.623, -0.875, 10.364], [-1.632, 4.512, 10.381], [-1.76, -0.816, 10.399], [-6.32, -3.523, 10.476], [-4.728, 4.813, 10.754], [-6.484, 1.628, 10.793], [-4.67, 2.699, 11.958], [-3.236, -1.277, 12.362], [-1.212, 5.476, 12.58], [-0.512, 1.876, 12.814], [-2.453, 3.353, 13.054], [-4.88, 0.429, 13.257], [-1.016, -0.522, 13.274], [-4.241, -3.377, 13.351], [-4.333, 2.702, 14.756], [-3.267, -1.232, 14.953], [-1.02, 5.349, 15.078], [-0.247, 1.357, 15.254], [-4.095, -3.456, 15.933], [-0.977, -0.882, 16.009], [-4.864, 0.486, 15.892], [-1.964, 3.082, 15.628], [-2.592, 0.903, 16.868], [-5.729, -1.713, 16.826], [-3.324, 4.843, 16.839], [-6.341, 2.268, 16.948], [-4.113, -3.449, 18.501], [-0.925, -0.808, 18.542], [-4.863, 0.518, 18.5], [-1.809, 3.147, 18.366], [-6.325, 2.322, 19.557], [-3.31, 4.94, 19.388], [-5.715, -1.718, 19.411], [-2.521, 0.918, 19.428], [-3.375, -1.326, 20.38], [-0.256, 1.38, 20.481], [-4.007, 2.693, 20.439], [-1.035, 5.411, 20.417], [-6.31, 2.416, 22.111], [-3.332, 5.023, 22.01], [-5.744, -1.654, 22.011], [-2.507, 0.91, 22.062], [-1.05, 5.56, 22.977], [-3.936, 2.76, 22.993], [-0.241, 1.438, 23.1], [-3.434, -1.291, 22.944]]}}], "notes_on_the_results": {"notes": ["the search could add or remove atoms at the chemical potentials given, as if from a reservoir, and the interface energy includes what that gained; had the two crystals been their only source, with pure elements left over, the same cells would give 2.60 J/m², or less if those elements reacted in turn"]}, "run_times": ["structure search with the learned potential PET-MAD (170 atoms): 1,055 s on 16 vCPUs (AMD EPYC).", "r²SCAN relaxation in our DFT code (170 atoms): 210 s on 16 vCPUs (Intel Xeon).", "r²SCAN single point in our DFT code (170 atoms): 807 s on 16 vCPUs (Intel Xeon)."]}